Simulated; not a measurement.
{"formula": "BaCa2Si3O9", "space_group": "P-1", "property": "point defect", "of": {"defect": "Ca on Ba's site"}, "method": {"name": "DD-RSH-CAM supercell at one k-point, with the atoms held where r²SCAN left them after a search in PBEsol, and corrected for its size", "program": "VASP 6.6.1, with our DFT code for the band gap and the permittivities, and pydefect 0.10.1 for the correction"}, "notes": ["Charges from +2 to −2 were calculated, in a supercell of 90 atoms whose images lie 10.5 Å apart. There, at one mean-value k-point, away from Γ, VASP relaxed 16 defect structures with PBEsol, and then, with r²SCAN, the best at each charge that the defect held. A relaxation stops, often at its first step in the second functional, once it is predicted to gain under 4 meV more in the first or 8 meV in the second, and that gain is counted. One that runs out of steps may have up to 50 meV left. The size correction (after Kumagai and Oba) uses a static permittivity of 8.8 to 12.1 by axis.", "An electron that might trap itself beside it wasn't sought. This Ca has no valence electron left to give once the defect's charge is 0, so at +2 the further holes are on the host's atoms. Only the nearest neighbours are listed, so longer bonds may be left out.", "In our tests on nine oxides of Zn, Cd or main-group metals, DD-RSH-CAM's gap was always wider than the measured one, by 0.7 eV on average. So this gap may be too wide, and levels may lie nearer one edge or both than is given.", "The remaining notes are on the crystal's structure and ground state.", "The gap in r²SCAN is typically 20 to 30% too narrow, by our tests."], "caution": "Some of these results are doubtful; see the notes after them.", "structure": {"cell": {"a": 6.693, "b": 6.759, "c": 9.622, "alpha": 88.28, "beta": 69.79, "gamma": 77.73}, "sites": [["Ba", "2i", 0.1691, 0.4515, 0.1514], ["Ca", "2i", 0.2261, 0.9379, 0.8277], ["Ca", "2i", 0.2749, 0.2208, 0.4891], ["Si", "2i", 0.2306, 0.7351, 0.4809], ["Si", "2i", 0.2917, 0.9413, 0.1951], ["Si", "2i", 0.3766, 0.4036, 0.7764], ["O", "2i", 0.0385, 0.6407, 0.5866], ["O", "2i", 0.138, 0.8618, 0.3548], ["O", "2i", 0.1534, 0.0087, 0.0892], ["O", "2i", 0.2275, 0.601, 0.8755], ["O", "2i", 0.2337, 0.2669, 0.7366], ["O", "2i", 0.337, 0.8729, 0.5557], ["O", "2i", 0.4001, 0.1134, 0.2328], ["O", "2i", 0.4252, 0.5454, 0.3722], ["O", "2i", 0.4826, 0.7298, 0.1242]], "relaxed_in": "r²SCAN", "starting_structure": "a measured one from the Crystallography Open Database"}, "values": {"host_band_gap_eV": 8.7, "stable_charges": null, "transition_levels": [{"charges": "+2/+1", "above_valence_band_eV": null, "below_conduction_band_eV": null}, {"charges": "+1/0", "above_valence_band_eV": null, "below_conduction_band_eV": null}]}, "ground_state": {"method": "r²SCAN", "program": "our DFT code", "energy_above_hull_meV_per_atom": 0, "magnetic_order": "none"}, "notes_on_the_results": {"notes": ["VASP then ran DD-RSH-CAM on three of the defect's structures and on the perfect cell, with the atoms held. Those are the states that were stable in r²SCAN or might become so, and the hybrid hasn't tested any other charge. The valence-band top is the perfect cell's highest level, moved by r²SCAN's step from its k-point to the true top, and the gap of 8.7 eV is DD-RSH-CAM's by our DFT code. DD-RSH-CAM's share of exact exchange falls from 100% at short range to 35% at long range, which is the inverse of the crystal's electronic permittivity, and is half way between at 0.3 Å.", "The study in r²SCAN has these doubts. A hole traps itself beside it by 1.06 eV, and in the perfect crystal by 1.13 eV, so the defect hardly binds it, and the energy and levels at a charge of +1 aren't counted. The hybrid ran only on its structures, so a level beside a charge of +1 isn't settled here either.", "As the Fermi level rises through the gap, the defect's charge seems to go from +2 to +1, then 0. (+2/+1) isn't settled, and came out 1.61 eV above the valence-band top and 7.09 eV below the conduction-band bottom. (+1/0) isn't settled, and came out 1.75 eV above the valence-band top and 6.94 eV below the conduction-band bottom. No negative state was found to be stable in the gap.", "Counting from the valence-band top, the study from r²SCAN's energies, in HSE06's gap of 6.5 eV, has (+1/0) at 1.06 eV. That puts (+1/0) 5.45 eV below HSE06's conduction-band bottom. That study's energy at a charge of +1 isn't plain r²SCAN's, whose self-interaction tends to spread a carrier. The trapped hole's energy is taken from its orbital, as calculated in the same structure without that carrier. Not all of that study's levels are settled.", "At a charge of 0, it has 7 O at 2.30 to 2.92 Å, where Ba had 8 O at 2.55 to 3.10 Å (of which 1 O is now 3.58 Å away), and lies 0.5 Å off the site. At a charge of +1, with one unpaired electron and 88% of the atoms' spin on two O, it has 7 O at 2.40 to 2.87 Å, where Ba had 8 O at 2.55 to 3.10 Å (of which 1 O is now 3.53 Å away), and lies 0.5 Å off the site. At a charge of +2, it has 7 O at 2.40 to 2.96 Å, where Ba had 8 O at 2.55 to 3.10 Å (of which 1 O is now 3.56 Å away), and lies 0.6 Å off the site, and 2 O atoms have moved 0.8 to 0.9 Å off their sites, and two O have formed a bond of 1.54 Å.", "At a charge of +2, DD-RSH-CAM leaves a force of 2.2 eV/Å, net of any in the perfect cell, on an atom, so that state might gain up to some tenths of an eV by relaxing. With self-interaction taken out, the study in r²SCAN traps a hole 1.06 eV from the valence-band top, at a charge of +1. Methods can differ by half an eV or more on such a carrier, even on one structure."], "on_the_method": {"known_error": "This sort of defect wasn't checked systematically, but donors' levels deeper than 0.1 eV were 0.4 eV from measured ones on average, and anion vacancies' 0.2 eV."}}, "run_times": {"this_property": ["Our DFT code, r²SCAN DFPT permittivity and Born charges with their ground state (30 atoms, 24 k-points, further k-points of its own for the field's response): 29 s on 16 vCPUs (AMD EPYC).", "Our DFT code, RPA@r²SCAN dielectric matrix at one q-point with its ground state (30 atoms, 2 k-points, 1,663 empty bands, 150 eV screening cutoff): 67 s on 16 vCPUs (AMD EPYC).", "Our DFT code, DD-RSH-CAM single point (30 atoms, 18 k-points): 1.8 min on 16 vCPUs (AMD EPYC).", "Our DFT code, DD-RSH-CAM's screened stand-in single point with band energies (30 atoms, 18 k-points, bands at 3 k-points): 3.8 min on 16 vCPUs (AMD EPYC).", "Our DFT code, r²SCAN single point (30 atoms, 24 k-points): 13 s on 4 vCPUs (AMD EPYC).", "Our DFT code, HSE06 single point with band energies (30 atoms, 18 k-points, bands at 3 k-points): 3.0 min on 16 vCPUs (AMD EPYC).", "Our DFT code, r²SCAN single point with band energies (30 atoms, 60 k-points, bands at 4 k-points): 13 s on 16 vCPUs (AMD EPYC).", "Our DFT code, r²SCAN DFPT Γ-point phonons, permittivity and Born charges with their ground state (30 atoms, 24 k-points, further k-points of its own for the field's response): 80 s on 16 vCPUs (AMD EPYC).", "pydefect, finite-size charge corrections, 24 runs: 2 to 4 s each on 4 vCPUs (AMD EPYC), summing to 59 s.", "Its runs, timed or not, include those on the perfect crystal, and the semilocal search for the defect's structures."]}}